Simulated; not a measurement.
{"subject": "A step of wet etching: the Si–O bond of Si(OH)₂–O in the ring Si(OH)₂O(SiH₂O)₄, attacked in water by H₃PO₄ with H₃O⁺, with 3 further water molecules", "context": "The cluster is a free molecule that stands for one site of SiO₂, with no lattice to hold it. The etchant is met in hot phosphoric acid. Clusters and etchants are crossed systematically, so this needn't be a workable etch, and one step's rate isn't a film's etch rate.", "cluster_smiles": "O[Si:1]1(O)O[SiH2]O[SiH2]O[SiH2]O[SiH2][O:2]1", "etchant_smiles": "[OH:3]P(O)(O)=O.[OH3+]", "numbered_atoms": "1 is the centre, 2 leaves it, and 3 or an atom like it attacks. Protons on N, O, S and halogens are free to move, so the names are of the starting forms.", "total_charge": 1, "method": {"search": "A learned potential (OrbMol-v2), with a correction for the solvent that we fitted to DFT, searched at random for the complexes, intermediates and saddles, with protons passing directly or by way of the other molecules. It kept only paths on which the named etchant breaks the named bond, though a water may bind the centre too, and which leave the cluster's other bonds whole. So an attack by another of the molecules, on another bond or on a capping group may be faster. Most of that search ran on a quicker network that we taught to copy the potential, which then refined the lowest. All structures are closed shells, so no path by way of radicals, or of the solid's own electrons and holes, was searched.", "structures_and_vibrations": "B3LYP-D4 in PySCF, in a C-PCM continuum of water with SMD's radii (but at least 2 Å for metals), then converged the lowest candidates, followed each saddle downhill to both its ends by relaxations in short steps, and gave the vibrations, by differences of its forces. Its basis is def2-SVP on H to F, and def2-TZVP on heavier atoms without the main groups' f functions, with diffuse functions on N, chalcogens and halogens. Every structure, vibration and energy here is from DFT or beyond. ", "energies": "Final energies are single points by PySCF, in the def2-TZVPD basis with density fitting, in SMD's continuum of water at 25 °C, with SMD18's radii for Br and I and at least 2 Å for each metal. Elements past Kr have def2's scalar-relativistic core potentials, and there is no other relativity, no spin–orbit coupling and no counterpoise correction. The second continuum is C-PCM, with 1.2 times the van der Waals radii (1.32 Å for H, and at least 2.4 Å for metals) and no surface tensions. The values in a vacuum are on the same structures. There most ions with two or more negative charges don't bind their last electrons, which only the basis holds in.", "charges_and_bond_orders": "Charges, Wiberg's bond orders (both in intrinsic atomic orbitals) and frontier levels are ωB97M-V's in SMD. Atoms are numbered by their lines in that point's own structure, and angles are in degrees.", "free_energies": "A free energy adds to each method's energy the zero-point and thermal terms of a rigid rotor and harmonic oscillator, with Grimme's free-rotor entropy for soft modes, at 1 mol/L. Each state is the lowest arrangement that was found for it, with no symmetry number or entropy of conformers, so values are for one bond. Changes of conformer and of hydrogen bonds, the moves of protons away from an intermediate's centre or within the reactants' and products' complexes, and a metal's uptake of water are all taken to be fast.", "barriers_and_rates": "The barrier is the largest rise in free energy along the path, from the separate reactants, their complex, or any intermediate that is reached before that rise's top. B3LYP-D4, with estimated thermal terms, judges which minima off the path are so reached. But where such a minimum seemed deep enough to raise the barrier, and its way in lay within about 30 kJ/mol of that top, ωB97M-V at 25 °C settles it for all methods. Every method's barrier is along the path that is lowest by ωB97M-V, which needn't be its own lowest. Rates are Eyring's, with no tunnelling or recrossing. The continuum is that of pure water at 25 °C at every temperature, which is a rough stand-in for a hot or concentrated bath, and its own entropy is counted in the energy. Bringing molecules together costs a gas's entropy here, so a barrier from the separate reactants probably grows too fast with temperature, by roughly 15 kJ/mol in 100 K, and these rates give no reliable activation energy."}, "known_errors": "These calculations missed their check against measurements, in every method. On 31 measured rates of molecules in water, ωB97M-V's barriers are 13 kJ/mol (17%) off on average, which is over a hundredfold in rate. It orders 49 of 53 clearly different pairs of molecules' rates rightly, but its differences are about as far off as the measured ones are large. Against 19 etch rates of Si, Ge and their compounds, each taken as one site's barrier, it's 27 kJ/mol (30%) off, and orders only 16 of 21 clear pairs rightly, so it doesn't predict selectivities. Its 22 activation energies are 30 kJ/mol (51%) too low on average. No molecule tested an oxidation, fluoride's attack on Si, or any bond of Si or Ge but Si–O, and nothing tested HfO₂, ZrO₂, a low-k film or any III–V compound but AlN. For Si–O bonds, ωB97M-V's barriers are 13 kJ/mol (19%) too high on average for four methylsiloxanes with H₃O⁺ and OH⁻, but 30 (30%) too low against six etch rates of silica. In our own tests, three new searches in place of the one, with an earlier and less thorough way of following them up, moved 102 barriers by 4 kJ/mol (6%) on average, 13 of them by over 10, and by at most 26. Converging and vibrating the structures again in a triple-zeta basis on every atom moved 21 smaller cases' barriers by 1.2 kJ/mol (1.4%) on average, and by at most 4. The forces leave out the grid's response. Adding it, on a finer grid, moved 34 structures' free energies by 0.3 kJ/mol on average (0.4% of a typical barrier), and by at most 3.", "separate_reactants": {"about": "The zero of every level is the cluster alone at 1 mol/L, and the etchant together with its waters at 1 mol/L, each in the continuum. That leaves out the coming together of H₃PO₄ and H₃O⁺ from a dilute bath, whose free energy is +10 kJ/mol by ωB97M-V at 1 mol/L, from three waters round each. The etchant's waters are arranged as in a further search, for forms with fewer hydrogen bonds, whose softer vibrations lower the free energy. ", "cluster": {"centre": "Si2", "centre's_charge": 1.96, "centre's_neighbours": [{"atoms": "Si2–O12", "group": "O(Si), which leaves", "length_ang": 1.628, "bond_order": 0.71, "charge": -1.02, "hydrogen_bonds_accepted": 0}, {"atoms": "Si2–O1", "group": "OH", "length_ang": 1.634, "bond_order": 0.75, "charge": -0.91, "hydrogen_bonds_accepted": 0, "angle_from_the_leaving_atom": 110}, {"atoms": "Si2–O3", "group": "OH", "length_ang": 1.625, "bond_order": 0.77, "charge": -0.91, "hydrogen_bonds_accepted": 0, "angle_from_the_leaving_atom": 111}, {"atoms": "Si2–O4", "group": "O(Si)", "length_ang": 1.622, "bond_order": 0.71, "charge": -1.02, "hydrogen_bonds_accepted": 0, "angle_from_the_leaving_atom": 109}], "highest_filled_eV": -10.848, "lowest_empty_eV": 0.76}, "etchant_with_its_waters": {"molecules": "H₄PO₄⁺ + 4 H₂O", "highest_filled_eV": -12.009, "imaginary_modes_counted_as_real_per_cm": ["22i"]}}, "mechanism": "associative: the centre takes a new group, and the bond breaks afterwards", "lowest_path_found": [{"point": "the reactants' complex", "molecules": "Si₅H₁₀O₇ + H₃PO₄ + H₃O⁺ + 3 H₂O", "free_energy_at_25_C_kJ_per_mol": {"ωB97M-V": 30.2, "PBE0-D3(BJ)": 21.7, "r²SCAN-D4": 22.7, "LC-ωPBE-D3(BJ)": 31.6, "ωB97M-V in C-PCM": 43.5}, "energy_without_thermal_terms_by_ωB97M-V_kJ_per_mol": -70.3, "centre": "Si2", "centre's_charge": 1.94, "centre's_neighbours": [{"atoms": "Si2–O12", "group": "O(Si), which leaves", "length_ang": 1.62, "bond_order": 0.73, "charge": -1.01, "hydrogen_bonds_accepted": 0}, {"atoms": "Si2–O1", "group": "OH", "length_ang": 1.635, "bond_order": 0.72, "charge": -0.87, "hydrogen_bonds_accepted": 1, "angle_from_the_leaving_atom": 110}, {"atoms": "Si2–O3", "group": "OH", "length_ang": 1.613, "bond_order": 0.82, "charge": -0.92, "hydrogen_bonds_accepted": 0, "angle_from_the_leaving_atom": 109}, {"atoms": "Si2–O4", "group": "O(Si)", "length_ang": 1.648, "bond_order": 0.68, "charge": -1.01, "hydrogen_bonds_accepted": 1, "angle_from_the_leaving_atom": 107}]}, {"point": "saddle 1", "what": "Between the two ends of its descents, Si2–O17 forms.", "unstable_mode_per_cm": "114i", "that_mode_mostly_changes": ["Si2–O17"], "free_energy_at_25_C_kJ_per_mol": {"ωB97M-V": 70.6, "PBE0-D3(BJ)": 69.3, "r²SCAN-D4": 67.7, "LC-ωPBE-D3(BJ)": 71.0, "ωB97M-V in C-PCM": 83.1}, "energy_without_thermal_terms_by_ωB97M-V_kJ_per_mol": -30.1, "centre": "Si2", "centre's_charge": 1.9, "centre's_neighbours": [{"atoms": "Si2–O12", "group": "O(Si), which leaves", "length_ang": 1.682, "bond_order": 0.63, "charge": -1.01, "hydrogen_bonds_accepted": 1}, {"atoms": "Si2–O1", "group": "OH", "length_ang": 1.652, "bond_order": 0.72, "charge": -0.86, "hydrogen_bonds_accepted": 1, "angle_from_the_leaving_atom": 100}, {"atoms": "Si2–O3", "group": "OH", "length_ang": 1.653, "bond_order": 0.71, "charge": -0.85, "hydrogen_bonds_accepted": 1, "angle_from_the_leaving_atom": 100}, {"atoms": "Si2–O4", "group": "O(Si)", "length_ang": 1.624, "bond_order": 0.72, "charge": -1.0, "hydrogen_bonds_accepted": 0, "angle_from_the_leaving_atom": 101}, {"atoms": "Si2–O17", "group": "O(P)", "length_ang": 2.316, "bond_order": 0.2, "charge": -1.0, "hydrogen_bonds_accepted": 0, "angle_from_the_leaving_atom": 178}]}, {"point": "intermediate 1", "what": "an adduct", "molecules": "Si₅H₁₃PO₁₁ + H₃O⁺ + 3 H₂O", "free_energy_at_25_C_kJ_per_mol": {"ωB97M-V": 60.5, "PBE0-D3(BJ)": 54.0, "r²SCAN-D4": 52.2, "LC-ωPBE-D3(BJ)": 55.3, "ωB97M-V in C-PCM": 69.5}, "energy_without_thermal_terms_by_ωB97M-V_kJ_per_mol": -38.2, "centre": "Si2", "centre's_charge": 1.86, "centre's_neighbours": [{"atoms": "Si2–O12", "group": "O(Si), which leaves", "length_ang": 1.771, "bond_order": 0.53, "charge": -0.99, "hydrogen_bonds_accepted": 1}, {"atoms": "Si2–O1", "group": "OH", "length_ang": 1.672, "bond_order": 0.7, "charge": -0.86, "hydrogen_bonds_accepted": 1, "angle_from_the_leaving_atom": 92}, {"atoms": "Si2–O3", "group": "OH", "length_ang": 1.677, "bond_order": 0.68, "charge": -0.85, "hydrogen_bonds_accepted": 1, "angle_from_the_leaving_atom": 92}, {"atoms": "Si2–O4", "group": "O(Si)", "length_ang": 1.649, "bond_order": 0.67, "charge": -1.0, "hydrogen_bonds_accepted": 0, "angle_from_the_leaving_atom": 93}, {"atoms": "Si2–O17", "group": "O(P)", "length_ang": 1.859, "bond_order": 0.44, "charge": -0.96, "hydrogen_bonds_accepted": 0, "angle_from_the_leaving_atom": 177}]}, {"point": "saddle 2", "what": "Between the two ends of its descents, H37 moves from O19 to O12.", "unstable_mode_per_cm": "559i", "that_mode_mostly_changes": ["O12–H37", "O19–H37"], "free_energy_at_25_C_kJ_per_mol": {"ωB97M-V": 69.4, "PBE0-D3(BJ)": 61.8, "r²SCAN-D4": 60.0, "LC-ωPBE-D3(BJ)": 63.1, "ωB97M-V in C-PCM": 84.6}, "energy_without_thermal_terms_by_ωB97M-V_kJ_per_mol": -28.7, "centre": "Si2", "centre's_charge": 1.87, "centre's_neighbours": [{"atoms": "Si2–O12", "group": "O(Si), which leaves", "length_ang": 1.857, "bond_order": 0.44, "charge": -0.91, "hydrogen_bonds_accepted": 1}, {"atoms": "Si2–O1", "group": "OH", "length_ang": 1.678, "bond_order": 0.68, "charge": -0.85, "hydrogen_bonds_accepted": 1, "angle_from_the_leaving_atom": 89}, {"atoms": "Si2–O3", "group": "OH", "length_ang": 1.669, "bond_order": 0.7, "charge": -0.87, "hydrogen_bonds_accepted": 1, "angle_from_the_leaving_atom": 90}, {"atoms": "Si2–O4", "group": "O(Si)", "length_ang": 1.645, "bond_order": 0.68, "charge": -1.0, "hydrogen_bonds_accepted": 0, "angle_from_the_leaving_atom": 89}, {"atoms": "Si2–O17", "group": "O(P)", "length_ang": 1.778, "bond_order": 0.51, "charge": -0.97, "hydrogen_bonds_accepted": 0, "angle_from_the_leaving_atom": 178}], "other_changing_bonds": [{"atoms": "O12–H37", "length_ang": 1.21, "bond_order": 0.41}, {"atoms": "O19–H37", "length_ang": 1.209, "bond_order": 0.42}]}, {"point": "intermediate 2", "what": "an adduct", "molecules": "Si₅H₁₃PO₁₁ + H₃O⁺ + 3 H₂O", "free_energy_at_25_C_kJ_per_mol": {"ωB97M-V": 68.1, "PBE0-D3(BJ)": 63.6, "r²SCAN-D4": 63.9, "LC-ωPBE-D3(BJ)": 64.0, "ωB97M-V in C-PCM": 78.7}, "energy_without_thermal_terms_by_ωB97M-V_kJ_per_mol": -33.1, "centre": "Si2", "centre's_charge": 1.88, "centre's_neighbours": [{"atoms": "Si2–O12", "group": "OH(Si), which leaves", "length_ang": 1.941, "bond_order": 0.37, "charge": -0.85, "hydrogen_bonds_accepted": 0}, {"atoms": "Si2–O1", "group": "OH", "length_ang": 1.668, "bond_order": 0.7, "charge": -0.85, "hydrogen_bonds_accepted": 1, "angle_from_the_leaving_atom": 88}, {"atoms": "Si2–O3", "group": "OH", "length_ang": 1.66, "bond_order": 0.72, "charge": -0.87, "hydrogen_bonds_accepted": 1, "angle_from_the_leaving_atom": 88}, {"atoms": "Si2–O4", "group": "O(Si)", "length_ang": 1.638, "bond_order": 0.69, "charge": -1.0, "hydrogen_bonds_accepted": 0, "angle_from_the_leaving_atom": 86}, {"atoms": "Si2–O17", "group": "O(P)", "length_ang": 1.751, "bond_order": 0.54, "charge": -0.97, "hydrogen_bonds_accepted": 0, "angle_from_the_leaving_atom": 179}]}, {"point": "saddle 3", "what": "Between the two ends of its descents, Si2–O12 breaks.", "unstable_mode_per_cm": "24i", "that_mode_mostly_changes": ["Si2–O12"], "free_energy_at_25_C_kJ_per_mol": {"ωB97M-V": 67.4, "PBE0-D3(BJ)": 65.7, "r²SCAN-D4": 66.4, "LC-ωPBE-D3(BJ)": 68.0, "ωB97M-V in C-PCM": 77.3}, "energy_without_thermal_terms_by_ωB97M-V_kJ_per_mol": -27.4, "note": "By ωB97M-V, with the thermal terms, it lies under a neighbouring minimum, and so is no barrier from that side.", "centre": "Si2", "centre's_charge": 1.92, "centre's_neighbours": [{"atoms": "Si2–O12", "group": "OH(Si), which leaves", "length_ang": 2.536, "bond_order": 0.12, "charge": -0.89, "hydrogen_bonds_accepted": 0}, {"atoms": "Si2–O1", "group": "OH", "length_ang": 1.638, "bond_order": 0.74, "charge": -0.86, "hydrogen_bonds_accepted": 1, "angle_from_the_leaving_atom": 77}, {"atoms": "Si2–O3", "group": "OH", "length_ang": 1.633, "bond_order": 0.75, "charge": -0.87, "hydrogen_bonds_accepted": 1, "angle_from_the_leaving_atom": 80}, {"atoms": "Si2–O4", "group": "O(Si)", "length_ang": 1.613, "bond_order": 0.74, "charge": -1.0, "hydrogen_bonds_accepted": 0, "angle_from_the_leaving_atom": 80}, {"atoms": "Si2–O17", "group": "O(P)", "length_ang": 1.674, "bond_order": 0.62, "charge": -0.97, "hydrogen_bonds_accepted": 0, "angle_from_the_leaving_atom": 176}]}, {"point": "the products' complex", "molecules": "Si₅H₁₃PO₁₁ + H₃O⁺ + 3 H₂O", "free_energy_at_25_C_kJ_per_mol": {"ωB97M-V": 43.3, "PBE0-D3(BJ)": 30.3, "r²SCAN-D4": 34.5, "LC-ωPBE-D3(BJ)": 41.8, "ωB97M-V in C-PCM": 54.7}, "energy_without_thermal_terms_by_ωB97M-V_kJ_per_mol": -55.2, "centre": "Si2", "centre's_charge": 1.95, "centre's_neighbours": [{"atoms": "Si2–O12", "group": "OH(Si), which leaves", "length_ang": 3.646, "bond_order": 0, "charge": -0.88, "hydrogen_bonds_accepted": 1}, {"atoms": "Si2–O1", "group": "OH", "length_ang": 1.612, "bond_order": 0.81, "charge": -0.92, "hydrogen_bonds_accepted": 0}, {"atoms": "Si2–O3", "group": "OH", "length_ang": 1.623, "bond_order": 0.77, "charge": -0.89, "hydrogen_bonds_accepted": 1}, {"atoms": "Si2–O4", "group": "O(Si)", "length_ang": 1.614, "bond_order": 0.73, "charge": -1.01, "hydrogen_bonds_accepted": 0}, {"atoms": "Si2–O17", "group": "O(P)", "length_ang": 1.663, "bond_order": 0.64, "charge": -0.97, "hydrogen_bonds_accepted": 0}]}], "barrier": {"at_25_C_kJ_per_mol": {"ωB97M-V": 70.6, "PBE0-D3(BJ)": 69.3, "r²SCAN-D4": 67.7, "LC-ωPBE-D3(BJ)": 71.0, "ωB97M-V in C-PCM": 84.6}, "range_over_the_methods_kJ_per_mol": 16.9, "that_range_as_percent_of_ωB97M-V's_barrier": 24, "by_ωB97M-V_it_runs": "from the separate reactants to saddle 1", "its_parts_by_ωB97M-V_kJ_per_mol": {"energy_in_a_vacuum": 10.7, "the_continuum": -40.8, "zero_point_energy": 25.0, "thermal_enthalpy": -10.3, "minus_T_times_entropy": 86.1}, "the_same_rise_by_the_structures'_B3LYP-D4_kJ_per_mol": 59.7}, "rates": [{"celsius": 25, "barrier_by_ωB97M-V_kJ_per_mol": 70.6, "log10_of_the_rate_per_second_with_1_mol_per_L_of_etchant_with_its_parts_together": {"ωB97M-V": 0.4, "PBE0-D3(BJ)": 0.6, "r²SCAN-D4": 0.9, "LC-ωPBE-D3(BJ)": 0.4, "ωB97M-V in C-PCM": -2.0}}, {"celsius": 80, "barrier_by_ωB97M-V_kJ_per_mol": 85.5, "log10_of_the_rate_per_second_with_1_mol_per_L_of_etchant_with_its_parts_together": {"ωB97M-V": 0.2, "PBE0-D3(BJ)": 0.4, "r²SCAN-D4": 0.6, "LC-ωPBE-D3(BJ)": 0.2, "ωB97M-V in C-PCM": -1.9}}, {"celsius": 160, "barrier_by_ωB97M-V_kJ_per_mol": 107.0, "log10_of_the_rate_per_second_with_1_mol_per_L_of_etchant_with_its_parts_together": {"ωB97M-V": 0.1, "PBE0-D3(BJ)": 0.2, "r²SCAN-D4": 0.4, "LC-ωPBE-D3(BJ)": 0.0, "ωB97M-V in C-PCM": -1.7}}], "another_path": {"mechanism": "associative: the centre takes a new group, and the bond breaks afterwards", "points": ["the reactants' complex", {"point": "saddle 4", "what": "Between the two ends of its descents, Si2–O15 forms and H33 moves from O19 to O1.", "unstable_mode_per_cm": "93i", "that_mode_mostly_changes": ["Si2–O15"], "free_energy_at_25_C_kJ_per_mol": {"ωB97M-V": 62.2, "PBE0-D3(BJ)": 61.3, "r²SCAN-D4": 59.0, "LC-ωPBE-D3(BJ)": 61.3, "ωB97M-V in C-PCM": 73.8}, "energy_without_thermal_terms_by_ωB97M-V_kJ_per_mol": -36.4, "centre": "Si2", "centre's_charge": 1.9, "centre's_neighbours": [{"atoms": "Si2–O12", "group": "O(Si), which leaves", "length_ang": 1.633, "bond_order": 0.71, "charge": -1.0, "hydrogen_bonds_accepted": 0}, {"atoms": "Si2–O1", "group": "OH", "length_ang": 1.724, "bond_order": 0.59, "charge": -0.84, "hydrogen_bonds_accepted": 1, "angle_from_the_leaving_atom": 98}, {"atoms": "Si2–O3", "group": "OH", "length_ang": 1.677, "bond_order": 0.68, "charge": -0.86, "hydrogen_bonds_accepted": 2, "angle_from_the_leaving_atom": 116}, {"atoms": "Si2–O4", "group": "O(Si)", "length_ang": 1.627, "bond_order": 0.72, "charge": -1.0, "hydrogen_bonds_accepted": 0, "angle_from_the_leaving_atom": 121}, {"atoms": "Si2–O15", "group": "O(P)", "length_ang": 2.101, "bond_order": 0.29, "charge": -0.96, "hydrogen_bonds_accepted": 0, "angle_from_the_leaving_atom": 86}], "other_changing_bonds": [{"atoms": "O1–H33", "length_ang": 1.44, "bond_order": 0.23}, {"atoms": "O19–H33", "length_ang": 1.058, "bond_order": 0.59}]}, {"point": "intermediate 3", "what": "an adduct", "molecules": "Si₅H₁₄PO₁₁⁺ + 4 H₂O", "free_energy_at_25_C_kJ_per_mol": {"ωB97M-V": 49.2, "PBE0-D3(BJ)": 46.5, "r²SCAN-D4": 47.0, "LC-ωPBE-D3(BJ)": 45.1, "ωB97M-V in C-PCM": 53.9}, "energy_without_thermal_terms_by_ωB97M-V_kJ_per_mol": -46.5, "centre": "Si2", "centre's_charge": 1.89, "centre's_neighbours": [{"atoms": "Si2–O12", "group": "O(Si), which leaves", "length_ang": 1.635, "bond_order": 0.71, "charge": -1.01, "hydrogen_bonds_accepted": 0}, {"atoms": "Si2–O1", "group": "OH₂", "length_ang": 1.921, "bond_order": 0.39, "charge": -0.69, "hydrogen_bonds_accepted": 0, "angle_from_the_leaving_atom": 88}, {"atoms": "Si2–O3", "group": "OH", "length_ang": 1.673, "bond_order": 0.69, "charge": -0.85, "hydrogen_bonds_accepted": 2, "angle_from_the_leaving_atom": 122}, {"atoms": "Si2–O4", "group": "O(Si)", "length_ang": 1.626, "bond_order": 0.71, "charge": -1.0, "hydrogen_bonds_accepted": 0, "angle_from_the_leaving_atom": 118}, {"atoms": "Si2–O15", "group": "O(P)", "length_ang": 1.782, "bond_order": 0.49, "charge": -0.95, "hydrogen_bonds_accepted": 0, "angle_from_the_leaving_atom": 94}]}, {"point": "saddle 5", "what": "Between the two ends of its descents, H23 moves from O3 to O19 and H35 moves from O21 to O12.", "unstable_mode_per_cm": "387i", "that_mode_mostly_changes": ["O19–H23", "O3–H23"], "free_energy_at_25_C_kJ_per_mol": {"ωB97M-V": 84.2, "PBE0-D3(BJ)": 76.9, "r²SCAN-D4": 77.3, "LC-ωPBE-D3(BJ)": 76.3, "ωB97M-V in C-PCM": 94.9}, "energy_without_thermal_terms_by_ωB97M-V_kJ_per_mol": -10.4, "centre": "Si2", "centre's_charge": 1.89, "centre's_neighbours": [{"atoms": "Si2–O12", "group": "OH(Si), which leaves", "length_ang": 1.91, "bond_order": 0.4, "charge": -0.85, "hydrogen_bonds_accepted": 0}, {"atoms": "Si2–O1", "group": "OH", "length_ang": 1.649, "bond_order": 0.75, "charge": -0.86, "hydrogen_bonds_accepted": 1, "angle_from_the_leaving_atom": 90}, {"atoms": "Si2–O3", "group": "OH₂", "length_ang": 1.773, "bond_order": 0.51, "charge": -0.76, "hydrogen_bonds_accepted": 0, "angle_from_the_leaving_atom": 179}, {"atoms": "Si2–O4", "group": "O(Si)", "length_ang": 1.641, "bond_order": 0.69, "charge": -1.0, "hydrogen_bonds_accepted": 0, "angle_from_the_leaving_atom": 85}, {"atoms": "Si2–O16", "group": "O(P)", "length_ang": 1.664, "bond_order": 0.63, "charge": -0.97, "hydrogen_bonds_accepted": 0, "angle_from_the_leaving_atom": 91}], "other_changing_bonds": [{"atoms": "O3–H23", "length_ang": 1.184, "bond_order": 0.43}, {"atoms": "O12–H35", "length_ang": 1.069, "bond_order": 0.57}, {"atoms": "O19–H23", "length_ang": 1.22, "bond_order": 0.4}, {"atoms": "O21–H35", "length_ang": 1.419, "bond_order": 0.25}]}, "intermediate 2", "saddle 3", "the products' complex"], "barrier_at_25_C_kJ_per_mol": {"ωB97M-V": 84.2, "PBE0-D3(BJ)": 76.9, "r²SCAN-D4": 77.3, "LC-ωPBE-D3(BJ)": 76.3, "ωB97M-V in C-PCM": 94.9}}, "net_reaction": {"about": "That bond's reaction with the neutral reagent, between separate molecules in the continuum with no explicit water, each at 1 mol/L but for water, which is pure. Against eight measured equilibria, ωB97M-V's net reactions are 28 kJ/mol (109%) too favourable for the four in which HF replaces a borate's OH, and 6 (47%) off on average for the rest.", "smiles": "O=P(O)(O)O + O[Si]1(O)O[SiH2]O[SiH2]O[SiH2]O[SiH2]O1 >> O=P(O)(O)O[Si](O)(O)O[SiH2]O[SiH2]O[SiH2]O[SiH2]O", "free_energy_at_25_C_kJ_per_mol": {"ωB97M-V": 21.1, "PBE0-D3(BJ)": 12.2, "r²SCAN-D4": 14.8, "LC-ωPBE-D3(BJ)": 16.2, "ωB97M-V in C-PCM": 19.3}, "energy_without_thermal_terms_by_ωB97M-V_kJ_per_mol": -38.5}, "other_saddles_or_held_points": {"about": "These are the structures' own B3LYP-D4 energies, with no thermal terms, above the reactants' complex. None is on the paths above.", "list": [{"between": ["the products' complex", "intermediate 1"], "is_a_saddle": true, "energy_kJ_per_mol": 66.7, "changing_bonds_ang": ["Si–O 2.24"]}, {"between": ["the products' complex", "intermediate 3"], "is_a_saddle": true, "energy_kJ_per_mol": 73.2, "changing_bonds_ang": ["Si–O 1.92", "O–H 1.18", "O–H 1.06", "O–H 1.23", "O–H 1.43"]}]}, "starts_in_the_search": 10090, "doubts": ["Some of these results are doubtful; see the notes after them."], "series": ["Si(OH)₂ in a ring of O and SiH₂, in which what changes is the ring's size", "Si(OH)₂–O in the ring Si(OH)₂O(SiH₂O)₄ with each etchant"], "structures_ang": {"the separate cluster": ["O -0.365 1.023 1.931", "Si 0.872 1.494 0.974", "O 1.691 2.681 1.723", "O 1.939 0.295 0.734", "Si 2.271 -1.304 0.605", "O 0.891 -2.122 0.268", "Si -0.700 -2.386 0.527", "O -1.535 -1.003 0.171", "Si -2.364 -0.320 -1.086", "O -1.320 0.528 -2.017", "Si -0.085 1.610 -2.015", "O 0.297 1.988 -0.466", "H -1.011 0.399 1.554", "H 1.243 3.515 1.929", "H 3.207 -1.499 -0.515", "H 2.822 -1.783 1.888", "H -1.144 -3.466 -0.373", "H -0.935 -2.683 1.951", "H -3.366 0.586 -0.496", "H -2.961 -1.382 -1.917", "H -0.524 2.843 -2.692", "H 1.077 0.986 -2.677"], "the reactants' complex": ["O -1.022 -0.289 0.192", "Si -0.881 1.104 1.037", "O -1.745 2.315 0.414", "O 0.724 1.481 1.042", "Si 2.037 1.061 1.966", "O 1.835 -0.466 2.498", "Si 1.976 -2.097 2.462", "O 0.524 -2.752 2.103", "Si -1.068 -2.968 2.414", "O -1.663 -1.702 3.264", "Si -1.611 -0.166 3.817", "O -1.320 0.870 2.579", "O 1.005 -1.540 -0.801", "P 1.433 -1.019 -2.204", "O 2.176 -2.287 -2.768", "O 2.565 0.055 -2.055", "O 0.290 -0.538 -3.043", "O -2.508 2.061 -2.166", "O -0.173 1.990 -3.229", "O 1.626 2.453 -1.422", "O -2.315 -0.618 -2.070", "H -1.665 -0.411 -0.564", "H -2.051 2.294 -0.528", "H 3.222 1.168 1.096", "H 2.107 1.956 3.134", "H 2.944 -2.502 1.426", "H 2.390 -2.538 3.809", "H -1.234 -4.180 3.241", "H -1.784 -3.085 1.132", "H -0.519 -0.030 4.800", "H -2.926 0.161 4.398", "H 0.220 -1.060 -0.375", "H 2.607 -2.174 -3.633", "H 2.270 0.991 -1.830", "H -2.705 1.092 -2.221", "H -2.884 -1.379 -2.261", "H -0.009 0.982 -3.241", "H 0.482 2.329 -2.535", "H -1.117 2.117 -2.855", "H 1.290 2.308 -0.510", "H 2.194 3.240 -1.396", "H -3.252 2.537 -2.567", "H -1.467 -0.765 -2.550"], "saddle 1": ["O -0.221 -1.438 2.071", "Si -0.652 -0.504 0.778", "O 0.398 0.697 0.344", "O -1.481 -1.231 -0.415", "Si -1.345 -1.726 -1.968", "O -0.442 -0.641 -2.831", "Si -0.466 0.983 -3.145", "O -1.488 1.716 -2.109", "Si -2.888 2.367 -1.573", "O -3.518 1.413 -0.405", "Si -3.429 0.741 1.085", "O -1.865 0.423 1.484", "O 3.095 -2.278 -1.646", "P 2.484 -1.470 -0.469", "O 3.488 -1.801 0.692", "O 2.636 0.058 -0.843", "O 1.063 -1.772 -0.128", "O 2.297 -1.076 2.961", "O -0.590 1.726 3.612", "O 1.872 1.436 3.232", "O 1.861 -1.985 -3.867", "H -0.816 -1.349 2.832", "H 0.081 1.600 0.497", "H -2.717 -1.752 -2.512", "H -0.687 -3.036 -2.083", "H -0.935 1.179 -4.531", "H 0.896 1.503 -2.942", "H -2.586 3.700 -1.014", "H -3.863 2.431 -2.679", "H -3.932 1.699 2.089", "H -4.222 -0.503 1.063", "H 2.628 -2.158 -2.555", "H 3.138 -1.545 1.598", "H 1.848 0.547 -0.472", "H 2.540 -1.544 3.777", "H 1.376 -1.365 2.724", "H 0.831 1.565 3.368", "H -0.832 2.665 3.651", "H -1.133 1.339 2.888", "H 2.083 0.430 3.148", "H 2.118 1.856 2.387", "H 2.329 -1.398 -4.481", "H 1.047 -1.501 -3.615"], "intermediate 1": ["O -0.030 -1.826 1.728", "Si -0.356 -0.693 0.541", "O 0.442 0.781 0.506", "O -1.332 -1.124 -0.716", "Si -1.270 -1.328 -2.332", "O -0.457 -0.060 -3.024", "Si -0.558 1.591 -3.065", "O -1.498 2.112 -1.841", "Si -2.904 2.481 -1.090", "O -3.442 1.185 -0.255", "Si -3.279 0.179 1.033", "O -1.702 -0.005 1.463", "O 3.088 -1.651 -1.966", "P 2.549 -1.017 -0.674", "O 3.526 -1.524 0.421", "O 2.639 0.543 -0.813", "O 1.110 -1.391 -0.365", "O 2.431 -1.515 2.755", "O -0.891 0.927 3.723", "O 1.581 0.888 3.763", "O 1.966 -1.054 -4.133", "H -0.683 -1.833 2.444", "H -0.026 1.533 0.894", "H -2.662 -1.341 -2.821", "H -0.538 -2.549 -2.709", "H -1.155 1.987 -4.356", "H 0.804 2.124 -2.895", "H -2.633 3.599 -0.165", "H -3.926 2.823 -2.099", "H -3.949 0.794 2.198", "H -3.905 -1.107 0.677", "H 2.638 -1.381 -2.872", "H 3.163 -1.524 1.379", "H 1.853 0.946 -0.332", "H 2.756 -2.182 3.381", "H 1.520 -1.799 2.479", "H -1.250 0.553 2.837", "H 0.191 0.893 3.728", "H -1.223 0.361 4.442", "H 1.954 0.036 3.421", "H 1.929 1.583 3.181", "H 2.429 -0.341 -4.602", "H 1.100 -0.675 -3.869"], "saddle 2": ["O 0.003 -1.912 1.618", "Si -0.253 -0.718 0.467", "O 0.533 0.751 0.565", "O -1.345 -1.012 -0.727", "Si -1.368 -1.204 -2.349", "O -0.531 0.033 -3.065", "Si -0.578 1.686 -3.106", "O -1.376 2.239 -1.796", "Si -2.719 2.637 -0.950", "O -3.289 1.319 -0.169", "Si -3.208 0.229 1.046", "O -1.629 -0.036 1.510", "O 3.073 -1.703 -2.032", "P 2.590 -1.020 -0.721", "O 3.487 -1.432 0.408", "O 2.645 0.539 -1.010", "O 1.103 -1.366 -0.484", "O 2.388 -1.780 2.640", "O -0.861 0.679 3.688", "O 1.838 0.566 3.703", "O 1.880 -0.980 -4.185", "H -0.660 -1.960 2.323", "H 0.087 1.476 1.024", "H -2.782 -1.145 -2.766", "H -0.712 -2.455 -2.764", "H -1.284 2.104 -4.334", "H 0.812 2.170 -3.067", "H -2.337 3.672 0.030", "H -3.770 3.098 -1.878", "H -3.863 0.789 2.246", "H -3.847 -1.020 0.606", "H 2.594 -1.433 -2.898", "H 2.929 -1.634 1.756", "H 1.939 0.986 -0.475", "H 1.449 -1.975 2.310", "H 2.297 -0.882 3.094", "H -1.268 0.321 2.608", "H -1.186 0.071 4.374", "H 0.139 0.641 3.722", "H 2.220 0.750 4.578", "H 2.174 1.271 3.123", "H 1.010 -0.636 -3.894", "H 1.677 -1.725 -4.772"], "intermediate 2": ["O 0.026 -1.918 1.613", "Si -0.209 -0.749 0.448", "O 0.530 0.732 0.577", "O -1.348 -1.012 -0.700", "Si -1.434 -1.191 -2.325", "O -0.598 0.036 -3.055", "Si -0.624 1.689 -3.097", "O -1.385 2.249 -1.767", "Si -2.701 2.659 -0.888", "O -3.289 1.329 -0.135", "Si -3.248 0.222 1.059", "O -1.659 -0.056 1.537", "O 3.059 -1.680 -2.095", "P 2.604 -1.019 -0.766", "O 3.511 -1.447 0.345", "O 2.645 0.544 -1.031", "O 1.116 -1.373 -0.511", "O 2.447 -1.791 2.604", "O -0.824 0.717 3.776", "O 1.965 0.546 3.655", "O 1.802 -0.973 -4.209", "H -0.636 -1.971 2.319", "H 0.083 1.448 1.049", "H -2.860 -1.106 -2.687", "H -0.811 -2.451 -2.763", "H -1.353 2.117 -4.307", "H 0.773 2.154 -3.087", "H -2.277 3.651 0.118", "H -3.758 3.170 -1.782", "H -3.905 0.758 2.266", "H -3.856 -1.029 0.591", "H 2.551 -1.412 -2.947", "H 2.969 -1.653 1.712", "H 1.953 0.990 -0.481", "H 1.506 -1.994 2.301", "H 2.365 -0.884 3.054", "H -1.354 0.267 2.491", "H -1.133 0.151 4.501", "H 0.162 0.649 3.786", "H 2.417 0.752 4.490", "H 2.246 1.240 3.035", "H 0.933 -0.640 -3.904", "H 1.599 -1.722 -4.791"], "saddle 3": ["O 0.025 -1.970 1.535", "Si -0.022 -0.948 0.257", "O 0.438 0.600 0.501", "O -1.243 -1.196 -0.768", "Si -1.504 -1.159 -2.392", "O -0.578 0.046 -3.041", "Si -0.559 1.704 -3.030", "O -1.421 2.234 -1.754", "Si -2.780 2.592 -0.915", "O -3.344 1.243 -0.190", "Si -3.439 0.187 1.061", "O -1.951 -0.132 1.686", "O 3.341 -1.563 -2.086", "P 2.820 -1.011 -0.740", "O 3.666 -1.462 0.401", "O 2.763 0.561 -0.910", "O 1.328 -1.471 -0.584", "O 2.477 -1.809 2.641", "O -0.832 0.989 3.771", "O 1.974 0.527 3.598", "O 1.903 -0.977 -4.104", "H -0.715 -1.900 2.161", "H -0.094 1.209 1.032", "H -2.934 -0.882 -2.604", "H -1.059 -2.422 -3.002", "H -1.168 2.185 -4.286", "H 0.843 2.127 -2.885", "H -2.423 3.601 0.102", "H -3.816 3.076 -1.849", "H -4.285 0.779 2.120", "H -4.004 -1.067 0.534", "H 2.769 -1.337 -2.919", "H 3.040 -1.687 1.785", "H 2.034 0.967 -0.382", "H 1.562 -2.059 2.326", "H 2.355 -0.881 3.063", "H -1.608 0.316 2.520", "H -1.134 0.662 4.632", "H 0.132 0.799 3.744", "H 2.418 0.736 4.437", "H 2.288 1.200 2.969", "H 1.036 -0.655 -3.782", "H 1.702 -1.753 -4.652"], "the products' complex": ["O -0.807 -2.069 0.607", "Si 0.219 -1.402 -0.442", "O 1.618 -2.205 -0.267", "O -0.288 -1.450 -1.973", "Si -1.362 -1.133 -3.168", "O -1.271 0.454 -3.567", "Si -0.868 1.968 -3.111", "O -1.689 2.344 -1.711", "Si -3.300 2.372 -1.293", "O -3.642 0.999 -0.484", "Si -3.976 0.248 0.937", "O -2.603 -0.359 1.618", "O -0.051 2.603 0.393", "P 0.624 1.322 0.976", "O 2.052 1.575 1.306", "O -0.234 0.912 2.214", "O 0.437 0.214 -0.120", "O 2.625 -2.136 2.297", "O 3.866 -1.034 -1.233", "O 3.901 -0.151 1.245", "O 0.758 -0.772 3.780", "H -1.558 -1.531 0.965", "H 2.429 -1.865 -0.721", "H -2.727 -1.429 -2.693", "H -0.986 -1.930 -4.348", "H -1.287 2.889 -4.180", "H 0.564 2.063 -2.783", "H -3.503 3.541 -0.420", "H -4.093 2.416 -2.535", "H -4.605 1.229 1.848", "H -4.829 -0.918 0.657", "H -0.677 2.495 -0.375", "H 2.219 -2.415 1.444", "H 0.206 0.223 2.882", "H 3.076 -2.914 2.664", "H 3.507 -0.951 1.739", "H -1.895 0.246 1.941", "H 4.615 -1.570 -1.544", "H 3.724 -0.357 -1.916", "H 3.982 -0.442 0.282", "H 3.165 0.573 1.269", "H 1.444 -1.299 3.298", "H 1.224 -0.351 4.520"], "saddle 4": ["O 2.591 1.734 0.234", "Si 1.139 0.914 -0.201", "O 0.177 2.278 -0.362", "O 1.120 0.059 1.183", "Si 0.273 -0.915 2.183", "O 0.042 -2.398 1.529", "Si -0.848 -3.385 0.578", "O -0.066 -3.643 -0.837", "Si 1.173 -3.277 -1.833", "O 0.734 -1.992 -2.775", "Si 1.180 -0.415 -2.997", "O 1.681 0.241 -1.587", "O -2.982 -0.673 -1.541", "P -2.081 0.351 -0.831", "O -0.663 -0.091 -0.602", "O -2.094 1.668 -1.707", "O -2.860 0.637 0.497", "O 0.497 2.595 3.680", "O 2.766 2.563 2.584", "O -1.562 2.547 1.828", "O -2.061 -2.142 -3.364", "H 3.022 2.287 -0.434", "H 0.666 3.116 -0.357", "H -1.032 -0.315 2.511", "H 1.104 -1.098 3.388", "H -2.165 -2.783 0.300", "H -0.978 -4.686 1.261", "H 1.398 -4.432 -2.720", "H 2.372 -2.914 -1.053", "H 0.010 0.292 -3.546", "H 2.331 -0.376 -3.918", "H -2.583 -1.278 -2.293", "H 2.713 2.219 1.585", "H -1.313 2.223 -1.464", "H 0.378 1.888 4.335", "H -2.446 1.345 1.081", "H -0.278 2.534 3.068", "H 3.340 1.954 3.081", "H 1.814 2.541 3.026", "H -2.091 3.356 1.916", "H -0.954 2.708 1.072", "H -1.090 -2.182 -3.245", "H -2.373 -3.055 -3.252"], "intermediate 3": ["O 2.267 2.494 0.117", "Si 0.942 1.199 -0.388", "O -0.083 2.503 -0.606", "O 1.083 0.526 1.085", "Si 0.757 -0.502 2.303", "O -0.178 -1.744 1.795", "Si -0.436 -3.165 1.041", "O 0.337 -3.179 -0.425", "Si 1.871 -2.945 -1.000", "O 1.819 -1.899 -2.247", "Si 1.949 -0.365 -2.811", "O 1.964 0.705 -1.564", "O -2.070 -0.770 -2.562", "P -1.829 0.060 -1.294", "O -0.356 0.089 -0.899", "O -2.288 1.518 -1.630", "O -2.698 -0.538 -0.171", "O -2.839 0.631 2.041", "O 1.499 3.448 2.399", "O -1.591 -3.225 -2.497", "O -1.251 2.869 1.980", "H 2.058 2.916 1.023", "H 0.313 3.385 -0.685", "H 0.015 0.217 3.354", "H 2.041 -1.036 2.800", "H -1.872 -3.326 0.768", "H 0.106 -4.258 1.872", "H 2.380 -4.233 -1.501", "H 2.692 -2.392 0.098", "H 0.811 -0.103 -3.709", "H 3.242 -0.225 -3.506", "H -1.873 -1.804 -2.541", "H 3.179 2.158 0.151", "H -1.590 2.173 -1.347", "H -2.588 0.069 2.791", "H -2.717 -0.056 0.765", "H -2.250 1.427 2.085", "H 0.523 3.318 2.396", "H 1.632 4.402 2.512", "H -0.887 -3.331 -1.821", "H -1.202 -3.533 -3.331", "H -1.067 2.879 1.019", "H -1.814 3.643 2.140"], "saddle 5": ["O 1.413 -2.237 -0.549", "Si 0.601 -1.093 0.317", "O 2.128 -0.319 0.777", "O 0.090 -1.281 1.865", "Si 0.212 -0.495 3.304", "O -0.191 1.078 3.088", "Si -0.927 2.285 2.275", "O -2.190 1.660 1.390", "Si -3.445 0.610 1.681", "O -2.868 -0.913 1.602", "Si -2.324 -2.270 0.886", "O -1.052 -1.921 -0.163", "O 0.386 2.292 -1.931", "P -0.456 0.992 -1.714", "O -1.882 1.509 -1.308", "O 0.134 0.317 -0.432", "O -0.512 0.108 -2.902", "O 2.983 -0.972 -2.576", "O 2.923 1.910 0.360", "O 2.896 1.694 -2.269", "O -1.359 -2.382 -2.586", "H 0.906 -2.975 -0.920", "H 2.493 0.791 0.585", "H -0.754 -1.130 4.218", "H 1.591 -0.553 3.821", "H -0.003 2.899 1.307", "H -1.458 3.249 3.255", "H -4.444 0.840 0.624", "H -3.959 0.842 3.042", "H -3.367 -2.821 -0.001", "H -1.896 -3.226 1.914", "H 1.361 2.123 -2.150", "H -1.993 1.733 -0.349", "H 2.248 2.565 0.606", "H -1.220 -2.155 -1.192", "H 2.472 -1.455 -1.892", "H 2.585 -1.242 -3.418", "H 3.010 1.952 -0.638", "H 2.841 -0.869 1.137", "H 3.476 2.130 -2.912", "H 2.954 0.708 -2.430", "H -2.290 -2.510 -2.828", "H -1.114 -1.467 -2.893"]}, "notes_on_the_results": {"doubts": ["For saddle 3: the surface is so flat that the vibrations don't confirm it as a saddle."]}, "run_times": ["search by a learned potential (OrbMol-v2) plus a model of solvation (43 atoms): 872 s on 32 vCPUs (AMD EPYC).", "convergence of saddles, with the descents to their ends, by B3LYP-D4 in C-PCM water, in PySCF, 8 runs (43 atoms): 1,006 to 3,624 s each on 32 vCPUs (AMD EPYC, Intel Xeon).", "relaxation of the lowest candidates by B3LYP-D4 in C-PCM water, in PySCF, 8 runs (43 atoms): 126 to 2,834 s each on 32 vCPUs (AMD EPYC, Intel Xeon).", "vibrations by B3LYP-D4 in C-PCM water, in PySCF, 31 runs (30 to 43 atoms): 1,121 to 5,175 s each on 32 vCPUs (AMD EPYC, Intel Xeon).", "def2-TZVPD single points in PySCF, in four functionals in SMD water, and in ωB97M-V also in C-PCM and a vacuum, 12 runs (43 atoms): 1,220 to 2,418 s each on 16 vCPUs (AMD EPYC, Intel Xeon).", "search by a learned potential (OrbMol-v2) plus a model of solvation, 4 runs (21 to 30 atoms): 329 to 1,065 s each on 16 vCPUs (AMD EPYC, Intel Xeon).", "relaxation of the lowest candidates by B3LYP-D4 in C-PCM water, in PySCF, 3 runs (21 to 22 atoms): 169 to 421 s each on 8 vCPUs (AMD EPYC).", "vibrations by B3LYP-D4 in C-PCM water, in PySCF, 3 runs (21 to 22 atoms): 319 to 723 s each on 16 vCPUs (AMD EPYC, Intel Xeon).", "def2-TZVPD single points in PySCF, in four functionals in SMD water, and in ωB97M-V also in C-PCM and a vacuum, 4 runs (8 to 22 atoms): 177 to 1,274 s each on 4 vCPUs (AMD EPYC, Intel Xeon).", "search by a learned potential (OrbMol-v2) plus a model of solvation (8 atoms): 161 s on 4 vCPUs (AMD EPYC).", "relaxation of the lowest candidates by B3LYP-D4 in C-PCM water, in PySCF (8 atoms): 66 s on 4 vCPUs (AMD EPYC).", "vibrations by B3LYP-D4 in C-PCM water, in PySCF (8 atoms): 79 s on 4 vCPUs (AMD EPYC).", "relaxation of the lowest candidates by B3LYP-D4 in C-PCM water, in PySCF (30 atoms): 810 s on 16 vCPUs (AMD EPYC).", "def2-TZVPD single points in PySCF, in four functionals in SMD water, and in ωB97M-V also in C-PCM and a vacuum (30 atoms): 989 s on 8 vCPUs (AMD EPYC)."]}